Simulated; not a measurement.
{"formula": "LaY2Sn", "space_group": "Cmcm", "property": "Mössbauer parameters", "of": {"nucleus": "119Sn"}, "method": {"name": "r²SCAN", "program": "dft", "known_error": "In our tests its isomer shifts missed 27 measured ones by 0.12 mm/s on average, and its splittings were typically a quarter off, and too large for tin(II)."}, "notes": ["The parameters are for atoms at rest. Velocities are for the γ ray of 23.87 keV. The splitting has the sign of eQVzz, for the excited level's tabulated quadrupole moment Q of −132 mb (Stone, IAEA, INDC(NDS)-0833, 2021).", "The hyperfine field rests on the calculated magnetic order, leaves out its orbital and dipolar parts, and isn't given as a value. At Sb in Pd₂MnSb it was 15% too large (Phys. Rev. C 13, OSTI 7362589).", "The isomer shift is against CaSnO₃ or SnO₂, from the density at the nucleus by a straight line that is fitted to the measured shifts of 27 sites. How well it ranks similar crystals hasn't been tested.", "Spin–orbit coupling is left out, which can move the gradients at and beside Sn. In our tests it moved some heavy elements' by next to nothing, and Bi's in Bi₂Se₃ by over half.", "The gradients are those of the magnetic state, whose order, uneven filling of the orbitals or slight distortion can give a site a gradient or an asymmetry that the structure's symmetry forbids.", "The remaining notes are on the crystal's structure and ground state.", "r²SCAN can give a metal moments that are too large, or that the real one lacks, and can choose the wrong order."], "structure": {"cell": {"a": 4.724, "b": 23.015, "c": 4.821}, "sites": [["La", "4c", 0, 0.1955, 0.25], ["Y", "4c", 0, 0.5657, 0.25], ["Y", "4c", 0, 0.9412, 0.25], ["Sn", "4c", 0, 0.3416, 0.25]], "relaxed_in": "r²SCAN", "starting_structure": "a calculated one from the Alexandria database"}, "values": {"sites": {"Sn": {"isomer_shift_mm_per_s": 1.79, "quadrupole_splitting_mm_per_s": -0.23, "Vzz_1e21_V_per_m2": 2.62, "asymmetry": 0.61, "Vzz_axis": "along a", "contact_hyperfine_field_T": null}}}, "ground_state": {"method": "r²SCAN", "program": "dft", "energy_above_hull_meV_per_atom": 49, "magnetic_order": "ferromagnetic"}, "notes_on_the_results": {"notes": ["At Sn the calculation gives a contact hyperfine field of −4.2 T, counted as positive along the crystal's net spin moment.", "By Löwdin's projections, Sn's valence shell holds 1.39 s and 3.32 p electrons, of which the p orbital along the axis of Vzz holds 1.09 electrons, and the two across it 1.12 each on average. These counts move charge from anions to cations, so they compare only between sites with like neighbours, and to about 0.03 electron. In our tests an imbalance of under 0.2 electron followed the gradient poorly. In a few test crystals an s electron was worth about +3.6 mm/s of shift, and a p electron −0.4."]}, "run_times": {"this_property": ["r²SCAN single point with electric field gradients, 2 runs (16 atoms, spin-polarised): 96 s (168 k-points) and 2.5 min (360 k-points) on 16 vCPUs (AMD EPYC).", "r²SCAN single point (16 atoms, 200 k-points, spin-polarised): 2.4 min on 16 vCPUs (AMD EPYC).", "Together these used 1.7 vCPU-hours."]}}